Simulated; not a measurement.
{"formula": "ZrRuIrGa", "space_group": "F-43m", "property": "surface energy and work function", "of": {"face": "(1 1 1)", "terminations": ["half a plane of Ru, with Zr at 0.91 Å beneath it as cut", "half a plane of Ru, with Ga at 0.91 Å beneath it as cut"]}, "method": {"name": "r²SCAN on a slab", "program": "dft", "known_error": "In our r²SCAN tests, work functions were 0.2 eV too low on average and up to 0.7 (37 faces of 16 crystals), and five elements' mean surface energies within 21% of measurement; compounds' are untested."}, "notes": ["The surface stress is rough: in our test on one face of a metal, it went from 0.8 to 1.9 N/m with the mesh and the thickness.", "The cut leaves half of one plane on each side, and a face that ends in a whole plane can have very different values.", "The cut breaks 17.5 Ru–Ir (3.14 Å), 17.5 Zr–Ga (3.14 Å), 11.7 Ru–Ga (2.72 Å), 11.7 Zr–Ru (2.72 Å), 5.8 Ir–Ga (2.72 Å) and 5.8 Zr–Ir (2.72 Å) bonds per nm², for the two new faces together.", "The slab's two sides differ, so its energy and stress are their means, and any pair of numbers is in the order of the terminations.", "The slab is bare and stoichiometric. A learned potential (PET-OMat) chose its cut and starting positions, from which r²SCAN relaxed it, with its middle held. A reconstruction may have been missed, and no other thickness was tried.", "The values leave out spin–orbit coupling."], "caution": "The crystal's structure or ground state is in some doubt; see the notes after the results.", "values": {"mean_surface_energy_J_per_m2": 2.64, "work_function_eV": [3.58, 4.69], "mean_tensile_surface_stress_averaged_over_directions_N_per_m": 2.6, "outer_atoms_move_out_from_slab_middle_A": [{"Ru": -0.32}, {"Ru": -0.32}]}, "structure": {"cell": {"a": 6.285}, "sites": [["Zr", "4a", 0, 0, 0], ["Ru", "4c", 0.25, 0.25, 0.25], ["Ir", "4d", 0.75, 0.75, 0.75], ["Ga", "4b", 0.5, 0.5, 0.5]], "relaxed_in": "r²SCAN", "starting_structure": "a calculated one from the Open Quantum Materials Database", "slab": {"atoms": 32, "thickness_A": 14.5, "surface_cell": {"a": 4.44, "b": 7.7, "gamma": 90.0}}}, "ground_state": {"method": "r²SCAN", "program": "dft", "energy_above_hull_meV_per_atom": 0, "magnetic_order": "none"}, "notes_on_the_results": {"notes": ["Another cut of this face gives 2.58 J/m², as the mean of its two sides.", "The remaining notes are on the crystal's structure and ground state.", "The ground state's bands, in r²SCAN, touch or overlap only slightly, and that functional can close a real gap."]}, "run_times": {"this_property": ["The learned potential PET-OMat, first guess at the structure, which DFT may not use (4 atoms): 8 s on 4 vCPUs (AMD EPYC).", "The learned potential PET-OMat, screening and relaxations of candidate slabs, 3 runs (at most 112 atoms): from 24 s (1 face) to 60 s (8 faces) on 16 vCPUs (AMD EPYC), summing to 1.8 min.", "r²SCAN relaxation in a fixed cell, 5 runs (cell with vacuum): from 17 s (16 atoms, 81 k-points, 5 steps) to 96 s (32 atoms, 45 k-points, 7 steps) on 16 vCPUs (AMD EPYC), summing to 4.3 min.", "r²SCAN single point, 6 runs: from 12 s (16 atoms, 169 k-points, cell with vacuum) to 82 s (32 atoms, 104 k-points, cell with vacuum) on 16 vCPUs (AMD EPYC), summing to 4.0 min.", "r²SCAN single point, 4 runs: from 47 s (4 atoms, 3,042 k-points) to 89 s (4 atoms, 3,510 k-points) on 4 vCPUs (AMD EPYC), summing to 4.3 min.", "Together these used 3.0 vCPU-hours.", "These runs were for 5 cuts of its faces together."]}}